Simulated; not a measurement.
{"formula": "Pb(XeF2)3(AsF6)2", "space_group": "C2/m", "property": "effective masses", "method": {"name": "r²SCAN+rVV10 without spin–orbit coupling or phonons, as the bare bands' conductivity masses, averaged over each edge's carriers at 300 K", "program": "The DFT code and BoltzTraP2 26.3.1", "known_error": "In our tests against HSE06 with spin–orbit coupling, r²SCAN's mean masses were 8% off for the electrons of 12 semiconductors and 13% off for the holes of nine, which were mostly too light."}, "notes": ["The layers lie in the ab plane.", "A carrier's mass is the harmonic mean over directions.", "The distance to the next band is the least at one k-point, among the states within 0.1 eV of the edge.", "A density-of-states mass gives the effective density of states at 300 K, and can lie under the conductivity mass where a band isn't parabolic.", "Spin–orbit coupling on its heavy atoms can change the masses markedly.", "Coordinates of k are in the reciprocal axes of the conventional cell.", "The remaining notes are on the crystal's structure and ground state.", "Without spin–orbit coupling, the gap in r²SCAN+rVV10 of a halide of Tl or Pb is typically about 10% too narrow.", "With spin–orbit coupling a gap in r²SCAN+rVV10 is usually too narrow, so it needn't be nearer the real one than the gap without."], "caution": "The crystal's structure or ground state is in some doubt; see the notes after the results.", "values": {"electron_mass_mₑ": 1.4, "electron_masses_by_direction_mₑ": {"along a": 0.82, "along b": 1.3, "normal to the ab plane": 9.2}, "electron_mass_within_layers_mₑ": 1.0, "electron_density_of_states_mass_mₑ": 1.8, "effective_density_of_conduction_states_at_300_K_per_cm3": 6.2e+19, "conduction_bottom_at": "zone-boundary point k = (0, 0, 0.5)", "distance_to_the_next_conduction_band_eV": 0.04, "hole_mass_mₑ": 2.9, "hole_masses_by_direction_mₑ": {"along b": 2.1, "at 3° from the normal to the bc plane": 2.8, "at 3° from c": 5.3}, "hole_mass_within_layers_mₑ": 2.4, "hole_density_of_states_mass_mₑ": 2.5, "effective_density_of_valence_states_at_300_K_per_cm3": 9.7e+19, "valence_top_at": "zone-boundary point k = (0, 0, 0.5)", "distance_to_the_next_valence_band_eV": 0.02}, "structure": {"cell": {"a": 12.213, "b": 12.174, "c": 10.644, "beta": 99.15}, "sites": [["Pb", "4i", 0.213, 0, 0.7176], ["As", "4e", 0.25, 0.25, 0], ["As", "4i", 0.2977, 0, 0.3944], ["Xe", "2a", 0, 0, 0], ["Xe", "2b", 0, 0.5, 0], ["Xe", "8j", 0.0562, 0.2398, 0.3353], ["F", "4i", 0.033, 0, 0.8196], ["F", "4i", 0.1787, 0, 0.4749], ["F", "4i", 0.2067, 0, 0.2527], ["F", "4i", 0.3781, 0, 0.5465], ["F", "4i", 0.4118, 0, 0.3192], ["F", "4i", 0.4145, 0, 0.8221], ["F", "8j", 0.0767, 0.1503, 0.6319], ["F", "8j", 0.1266, 0.2373, 0.0601], ["F", "8j", 0.1775, 0.3061, 0.8629], ["F", "8j", 0.1914, 0.325, 0.309], ["F", "8j", 0.2025, 0.3579, 0.5995], ["F", "8j", 0.2306, 0.1172, 0.9326]], "relaxed_in": "r²SCAN+rVV10", "starting_structure": "a measured one from the Crystallography Open Database"}, "ground_state": {"method": "r²SCAN+rVV10", "program": "dft", "energy_above_hull_meV_per_atom": 0, "magnetic_order": "none"}, "notes_on_the_results": {"notes": ["The remaining notes are on the crystal's structure and ground state.", "The ground state's band edges weren't searched for again with spin–orbit coupling, so its gap with that may be too wide."]}, "run_times": {"this_property": ["r²SCAN+rVV10 single point with band energies, 5 runs (48 atoms, 18 k-points): from 24 s (bands at 24 k-points) to 2.0 min (bands at 320 k-points) on 16 vCPUs (AMD EPYC), summing to 6.8 min.", "BoltzTraP2, band interpolation and Boltzmann transport (48 atoms, 13 bands, 427 irreducible k-points): 5 s on 4 vCPUs (AMD EPYC).", "Together these used 1.8 vCPU-hours."]}}